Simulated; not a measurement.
{"formula": "LaSeF", "space_group": "P6_3/mmc", "property": "effective masses", "method": {"name": "r²SCAN+rVV10 without spin–orbit coupling or phonons, as the bare bands' conductivity masses, averaged over each edge's carriers at 300 K", "program": "The DFT code and BoltzTraP2 26.3.1", "known_error": "In our tests against HSE06 with spin–orbit coupling, r²SCAN's mean masses were 8% off for the electrons of 12 semiconductors and 13% off for the holes of nine, which were mostly too light."}, "notes": ["A carrier's mass is the harmonic mean over directions.", "The distance to the next band is the least at one k-point, among the states within 0.1 eV of the edge.", "Spin–orbit coupling splits a degenerate valence top, and can make the holes' density-of-states mass lighter.", "The remaining notes are on the crystal's structure and ground state.", "A crystal with this formula and space group has been made, but this one began from another, predicted structure, and needn't have the same arrangement of atoms.", "The gap in r²SCAN+rVV10 is typically 20 to 30% too narrow, by our tests."], "structure": {"cell": {"a": 4.324, "c": 18.565}, "sites": [["La", "2a", 0, 0, 0], ["La", "2c", "1/3", "2/3", 0.25], ["Se", "4f", "1/3", "2/3", 0.0878], ["F", "2b", 0, 0, 0.25], ["F", "2d", "1/3", "2/3", 0.75]], "relaxed_in": "r²SCAN+rVV10", "starting_structure": "a guess, made by putting other elements into another crystal's structure, and relaxing or resizing it with learned potentials"}, "values": {"electron_mass_mₑ": 0.99, "electron_masses_by_direction_mₑ": {"in the ab plane": 0.87, "along c": 1.4}, "electron_density_of_states_mass_mₑ": 2.2, "effective_density_of_conduction_states_at_300_K_per_cm3": 8e+19, "conduction_bottom_at": "M", "distance_to_the_next_conduction_band_eV": 0.0, "hole_mass_mₑ": 1.3, "hole_masses_by_direction_mₑ": {"in the ab plane": 0.97, "along c": 3.6}, "hole_density_of_states_mass_mₑ": 2.1, "effective_density_of_valence_states_at_300_K_per_cm3": 7.9e+19, "valence_top_at": "Γ", "distance_to_the_next_valence_band_eV": 0.0}, "ground_state": {"method": "r²SCAN+rVV10", "program": "dft", "energy_above_hull_meV_per_atom": 135, "magnetic_order": "none"}, "notes_on_the_results": {"notes": ["Two bands meet at the valence top, to within 5 meV.", "The remaining notes are on the crystal's structure and ground state.", "The crystal lies 135 meV per atom above another structure of this formula, one from the Materials Project in space group P6_3/mmc too but with its atoms arranged differently."]}, "run_times": {"this_property": ["r²SCAN+rVV10 single point with band energies (12 atoms, 54 k-points, bands at 28 k-points): 14 s on 4 vCPUs (Intel Xeon).", "r²SCAN+rVV10 single point with band energies, 4 runs (12 atoms, 54 k-points): from 10 s (bands at 86 k-points) to 22 s (bands at 123 k-points) on 16 vCPUs, summing to 71 s.", "BoltzTraP2, band interpolation and Boltzmann transport (12 atoms, 7 bands, 197 irreducible k-points): 5 s on 4 vCPUs (Intel Xeon).", "Together these used 20 vCPU-minutes."]}}